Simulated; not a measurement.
{"formula": "Pd3Ga7", "space_group": "Im-3m", "property": "Seebeck coefficient against doping and temperature", "of": {"carriers": "holes"}, "method": {"name": "Boltzmann equation at a constant relaxation time, on r²SCAN's bands with spin–orbit coupling", "program": "The DFT code and BoltzTraP2 26.3.1", "known_error": "In our tests on six undoped semimetals at 300 K, it had the wrong sign in four, and missed the measured coefficients by 9 to 177 μV/K. In later tests with the DFT code on ScAs and WSi₂, whose bands overlap by over 1 eV, it had the right signs, and missed their small coefficients by up to 7 μV/K. Our only test on a doped crystal whose bands overlap by over 0.1 eV in r²SCAN was Cu₃SbSe₄, which is really a semiconductor, and there it missed measured coefficients by up to 340 μV/K."}, "notes": ["Each mass is that of one parabolic band with as many holes and the same conductivity or Seebeck coefficient. Those are of the holes alone, and count the undoped crystal's own among them.", "While one sign of carrier conducts, the coefficient depends on how the relaxation time changes with energy, and not on its length. The second set of values has scattering in proportion to the density of states, which in doped crystals missed measurements by more, nearly always falling short, and sometimes had the wrong sign. Among undoped semimetals it had the measured sign in CoSi, NbP, NbAs, TaAs and ScAs, but on r²SCAN's bands not in Fe₂VAl.", "Doping only moves the Fermi level in the static crystal's bands, which is crude at 10²¹ per cm³. Phonon drag and polarons are left out, and whether the crystal can be so doped or so heated isn't calculated."], "caution": "Some of these results are doubtful; see the notes after them.", "structure": {"cell": {"a": 8.78}, "sites": [["Pd", "12e", 0.3437, 0, 0], ["Ga", "12d", 0.25, 0, 0.5], ["Ga", "16f", 0.1638, 0.1638, 0.1638]], "relaxed_in": "r²SCAN", "starting_structure": "a calculated one from the Materials Project"}, "values": {"net_doping_per_cm3": [1e+18, 1e+19, 1e+20, 1e+21], "seebeck_coefficient_microvolt_per_K": {"300 K": [2, 2, 1, 2], "600 K": [3, 3, 3, 1], "900 K": [5, 5, 5, 3]}, "seebeck_coefficient_with_scattering_by_density_of_states_microvolt_per_K": {"300 K": [-5, -5, -6, -4], "600 K": [-9, -9, -10, -12], "900 K": [-13, -13, -14, -18]}, "conductivity_over_relaxation_time_1e18_per_ohm_m_s": {"300 K": [550, 550, 550, 550], "600 K": [540, 540, 540, 550], "900 K": [540, 540, 540, 540]}, "undoped_seebeck_coefficient_microvolt_per_K": {"300 K": 2, "600 K": 3, "900 K": 5}, "undoped_seebeck_coefficient_with_scattering_by_density_of_states_microvolt_per_K": {"300 K": -5, "600 K": -9, "900 K": -13}, "undoped_conductivity_over_relaxation_time_1e18_per_ohm_m_s": {"300 K": 550, "600 K": 540, "900 K": 540}, "undoped_carriers_of_each_sign_per_cm3": {"300 K": 2.6e+21, "600 K": 2.7e+21, "900 K": 2.7e+21}, "fermi_level_below_the_valence_band_top_eV": {"300 K": [1.2, 1.2, 1.21, 1.28], "600 K": [1.2, 1.2, 1.2, 1.28], "900 K": [1.19, 1.19, 1.2, 1.27]}, "conductivity_mass_in_electron_masses": {"300 K": [0.31, 0.31, 0.32, 0.34], "600 K": [0.32, 0.32, 0.32, 0.34], "900 K": [0.33, 0.33, 0.33, 0.35]}, "seebeck_mass_in_electron_masses": {"300 K": [0.87, 0.86, 0.85, 0.78], "600 K": [0.88, 0.88, 0.87, 0.84], "900 K": [0.88, 0.88, 0.88, 0.87]}, "highest_power_factor_over_relaxation_time_1e10_W_per_m_K2_s": {"300 K": 0.25, "600 K": 0.5, "900 K": 1.3}, "doping_at_that_power_factor_per_cm3": {"300 K": 1e+17, "600 K": 1e+17, "900 K": 1e+17}, "seebeck_coefficient_at_that_power_factor_microvolt_per_K": {"300 K": 2, "600 K": 3, "900 K": 5}, "overlap_of_these_bands_eV": 1.9}, "ground_state": {"method": "r²SCAN", "program": "dft", "energy_above_hull_meV_per_atom": 0, "magnetic_order": "none"}, "notes_on_the_results": {"notes": ["The undoped crystal's own electrons and holes change the coefficient by 10 μV/K or more up to 10²¹ per cm³ at 300 K, up to 10²¹ at 600 K and up to 10²¹ at 900 K, and the second set's often at heavier doping and lower temperature too. Those values hang on the overlap, and on giving electrons and holes the same relaxation time. HSE06 gives these bands no gap.", "The bands have an overlap of 1.90 eV, against an overlap of 1.85 eV without spin–orbit coupling. A narrow gap or an overlap can change much with the method, and these results with it.", "Within 0.3 eV of their top, the valence bands have maxima at Γ (one valley) and at Γ (one valley, 0.08 eV lower).", "BoltzTraP2 interpolated the bands from 510 k-points that symmetry leaves distinct, and misses further points in and around the overlap by about 7 meV.", "If the real crystal has a gap, even HSE06 may leave it too narrow or closed, since the structure was relaxed without one, which can move the bonds that set it.", "The undoped values hang on the overlap, and the coefficient above all on the assumption that electrons and holes have the same relaxation time. At 300, 600 and 900 K the two sets disagree even in its sign, so the bands alone don't settle it.", "The highest power factor is sought among the dopings of 10¹⁷ to 10²¹ per cm³ that give the coefficient the carriers' own sign, and leave the Fermi level within 0.5 eV of the overlap. At 300, 600 and 900 K it is still rising at one of those limits. At 300, 600 and 900 K its coefficient is under 100 μV/K in size, so the carriers' own conduction of heat would leave a poor thermoelectric."]}, "run_times": {"this_property": ["r²SCAN+SOC single point with band energies, 6 runs (20 atoms, 6×6×6 k-mesh): from 31 s (bands at 10 k-points) to 2.0 min (bands at 127 k-points) on 16 vCPUs (AMD EPYC), summing to 9.2 min.", "BoltzTraP2, band interpolation and Boltzmann transport (20 atoms, 22 bands, 510 irreducible k-points): 10 s on 4 vCPUs (Intel Xeon).", "BoltzTraP2, band interpolation and search for valleys (20 atoms, 22 bands, 510 irreducible k-points): 7 s on 4 vCPUs (Intel Xeon).", "Together these used 2.5 vCPU-hours."]}}